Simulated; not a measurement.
{"formula": "C8H22N2O7", "space_group": "P2_1", "property": "orbital make-up of the electronic states", "method": {"name": "r²SCAN+rVV10, with Löwdin's projections of the states", "program": "our DFT code", "known_error": "In our tests on 61 crystals, our DFT code and VASP agreed within 0.05 eV on a centre and 1 point on a share nine times in ten, but another choice of orbitals often changes a share by 10 to 60% of itself, and typically moves a centre by 0.1 eV, or by 0.3 for an early metal's d and 0.7 for a metal's p."}, "notes": ["Our DFT code projects the states on free atoms' orbitals, made orthogonal by Löwdin's method, and our own script averages over energy, so counts and shares are approximate.", "A shell's centre is the mean energy of the middle 80% of its filled states, over all its element's atoms, and its marks are the means around their 10% and 90% points. Its count includes its share of the bonds, so a formally empty shell has one too.", "What a shell has below the lowest energy that is counted, as in the 2s bands of N, O and F, is left out, so its count can be short.", "Energies are from the valence-band top, and states are counted down to −12 eV. A shell may have gaps between its marks, so its centre is a mean and needn't be a level. Weight in a distant band can pull a mark far out, and the centre too.", "The shares of the highest filled and the lowest empty state are means over any states that are degenerate with them. Those within 0.3 eV can differ, since a flatter band nearby can outweigh that state.", "The rest of the states lies in shells that aren't named, such as most elements' outer s, or in no orbital, as between the atoms.", "The remaining notes are on the crystal's structure and ground state.", "In a crystal of molecules, the gap in r²SCAN+rVV10 was typically 35 to 45% narrower than by G₀W₀ in our tests."], "structure": {"cell": {"a": 4.695, "b": 15.624, "c": 8.568, "beta": 102.78}, "sites": [["C", "2a", 0.0168, 0, 0.1777], ["C", "2a", 0.0357, 0.3756, 0.0088], ["C", "2a", 0.067, 0.558, 0.9686], ["C", "2a", 0.0763, 0.5395, 0.6789], ["C", "2a", 0.1171, 0.4106, 0.86], ["C", "2a", 0.1897, 0.2563, 0.3118], ["C", "2a", 0.2023, 0.3535, 0.2962], ["C", "2a", 0.4472, 0.3916, 0.4248], ["H", "2a", -0.0056, 0.3796, 0.313], ["H", "2a", 0.0293, 0.2884, 0.7634], ["H", "2a", 0.0107, 0.123, 0.0622], ["H", "2a", -0.0025, 0.2325, 0.2263], ["H", "2a", 0.0453, 0.0986, 0.3543], ["H", "2a", 0.026, 0.037, 0.9317], ["H", "2a", 0.0306, 0.4979, 0.5744], ["H", "2a", 0.1392, 0.3574, 0.6418], ["H", "2a", 0.1665, 0.2406, 0.4326], ["H", "2a", 0.2124, 0.8617, 0.3293], ["H", "2a", 0.1284, 0.1247, 0.6526], ["H", "2a", 0.2546, 0.9914, 0.2074], ["H", "2a", 0.3045, 0.5607, 0.0107], ["H", "2a", 0.296, 0.6883, 0.5168], ["H", "2a", 0.3091, 0.5552, 0.7077], ["H", "2a", 0.3715, 0.652, 0.3641], ["H", "2a", 0.3544, 0.4137, 0.8771], ["H", "2a", 0.3389, 0.0449, 0.6773], ["H", "2a", 0.452, 0.3939, 0.1339], ["H", "2a", 0.3887, 0.1731, 0.8821], ["H", "2a", 0.4366, 0.2121, 0.1729], ["H", "2a", 0.4596, 0.7587, 0.0474], ["O", "2a", 0.2101, 0.6775, 0.4041], ["O", "2a", 0.2179, 0.8513, -0.0053], ["O", "2a", 0.3276, 0.1057, 0.7031], ["O", "2a", 0.3612, 0.9359, 0.6168], ["O", "2a", 0.3763, 0.2208, 0.9543], ["O", "2a", 0.4411, 0.3729, 0.5679], ["O", "2a", 0.4477, 0.2157, 0.2883], ["N", "2a", 0.008, 0.3506, 0.7252], ["N", "2a", 0.2454, 0.3781, 0.1406]], "relaxed_in": "r²SCAN+rVV10", "starting_structure": "a measured one from the Crystallography Open Database"}, "values": {"filled_shells": {"C 2p": {"electrons_per_atom": 2.7, "centre_eV": -4.48, "lower_mark_eV": -8.4, "upper_mark_eV": -1.7}, "H 1s": {"electrons_per_atom": 0.6, "centre_eV": -5.41, "lower_mark_eV": -9.7, "upper_mark_eV": -2.0}, "O 2p": {"electrons_per_atom": 4.9, "centre_eV": -3.12, "lower_mark_eV": -7.2, "upper_mark_eV": -0.4}, "N 2p": {"electrons_per_atom": 3.8, "centre_eV": -6.04, "lower_mark_eV": -9.2, "upper_mark_eV": -0.8}}, "shares_within_0.3_eV_of_the_valence_band_top_percent": {"O 2p": 70, "C 2p": 14, "N 2p": 11, "H 1s": 3, "the rest": 2}, "shares_within_0.3_eV_of_the_conduction_band_bottom_percent": {"C 2p": 51, "O 2p": 17, "N 2p": 16, "H 1s": 6, "the rest": 9}, "shares_of_the_highest_filled_state_percent": {"O 2p": 70, "C 2p": 19, "N 2p": 5, "H 1s": 4, "the rest": 2}, "shares_of_the_lowest_empty_state_percent": {"C 2p": 51, "O 2p": 17, "N 2p": 17, "H 1s": 6, "the rest": 9}}, "ground_state": {"method": "r²SCAN+rVV10", "program": "our DFT code", "energy_above_hull_meV_per_atom": 88, "magnetic_order": "none"}, "notes_on_the_results": {"notes": ["The remaining notes are on the crystal's structure and ground state.", "Its volume ends 6% smaller than in the measured structure from which it began. The calculation leaves out thermal and zero-point expansion."]}, "run_times": {"this_property": ["Our DFT code, r²SCAN+rVV10 single point with density of states (78 atoms, 54 k-points, 336-point k-mesh for the density of states): 8.0 min on 16 vCPUs (Intel Xeon)."]}}